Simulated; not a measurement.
{"formula": "Cs2PSe5", "space_group": "P-1", "property": "surface energy and band edges", "of": {"face": "(0 0 1)", "termination": "Se, with Cs at 0.28 Å beneath it as cut"}, "method": {"name": "r²SCAN+rVV10 on a slab, with HSE06 for the band edges that are marked so", "program": "dft", "known_error": "In our tests on ten faces, ionisation energies were on average 0.4 eV off in HSE06 and 0.8 in r²SCAN, and up to 1.1 and 1.7 too low (MgO), and seven faces' affinities 0.3 and 0.4 eV off on average, and up to 0.9 and 1.2; the surface energy is untested."}, "notes": ["The cut parts a slightly buckled plane of atoms, and a face that ends in the whole plane can have very different values.", "The cut breaks 18.3 Cs–Se (3.66 to 3.82 Å) bonds per nm², for the two new faces together.", "The slab is bare and stoichiometric. A learned potential (PET-OMat) chose its cut and starting positions, from which r²SCAN+rVV10 relaxed it, with its middle held. A reconstruction may have been missed.", "The remaining notes are on the crystal's structure and ground state.", "The gap in r²SCAN+rVV10 is typically 20 to 30% too narrow, by our tests."], "values": {"surface_energy_J_per_m2": 0.27, "ionisation_energy_eV": 4.34, "electron_affinity_eV": 2.62, "ionisation_energy_hse06_eV": 4.71, "electron_affinity_hse06_eV": 2.39, "gap_at_face_eV": 1.72, "tensile_surface_stress_averaged_over_directions_N_per_m": 0.3, "outer_atoms_move_out_from_slab_middle_A": {"Se": -0.07}}, "structure": {"cell": {"a": 7.371, "b": 7.434, "c": 10.161, "alpha": 85.92, "beta": 88.45, "gamma": 86.04}, "sites": [["Cs", "2i", 0.1954, 0.3562, 0.361], ["Cs", "2i", 0.2176, 0.7789, 0.9676], ["P", "2i", 0.2514, 0.2886, 0.7799], ["Se", "2i", 0.0198, 0.1648, 0.7061], ["Se", "2i", 0.2708, 0.276, 0.9956], ["Se", "2i", 0.3069, 0.5421, 0.6732], ["Se", "2i", 0.4006, 0.8936, 0.4586], ["Se", "2i", 0.4897, 0.908, 0.2383]], "relaxed_in": "r²SCAN+rVV10", "starting_structure": "a calculated one from the Materials Project", "slab": {"atoms": 48, "thickness_A": 30.4, "surface_cell": {"a": 7.37, "b": 7.43, "gamma": 86.0}}}, "ground_state": {"method": "r²SCAN+rVV10", "program": "dft", "energy_above_hull_meV_per_atom": 1, "magnetic_order": "none"}, "notes_on_the_results": {"notes": ["Another cut of this face gives 0.37 J/m²."]}, "run_times": {"this_property": ["The learned potential PET-OMat, first guess at the structure, which DFT may not use (16 atoms): 9 s on 4 vCPUs (AMD EPYC).", "The learned potential PET-OMat, screening and relaxations of candidate slabs, 3 runs (at most 128 atoms): from 60 s (1 face) to 6.3 min (16 faces) on 16 vCPUs (AMD EPYC), summing to 8.9 min.", "r²SCAN+rVV10 relaxation in a fixed cell (32 atoms, 6 k-points, cell with vacuum, 7 steps): 4 s on one H100 GPU.", "r²SCAN+rVV10 relaxation in a fixed cell (32 atoms, 6 k-points, cell with vacuum, 7 steps): 54 s on 16 vCPUs (Intel Xeon).", "r²SCAN+rVV10 single point, 4 runs: from 13 s (16 atoms, 24 k-points) to 49 s (32 atoms, 6 k-points, cell with vacuum) on 4 vCPUs, summing to 2.4 min.", "r²SCAN+rVV10 relaxation in a fixed cell, 10 runs (cell with vacuum): from 69 s (32 atoms, 6 k-points, 9 steps) to 4.7 min (48 atoms, 20 k-points, 7 steps) on 16 vCPUs (Intel Xeon), summing to 22 min.", "r²SCAN+rVV10 single point, 15 runs: from 10 s (16 atoms, 3×3×3 k-mesh) to 3.5 min (48 atoms, 64 k-points, cell with vacuum) on 16 vCPUs, summing to 18 min.", "r²SCAN+rVV10 single point with band energies, 3 runs (48 atoms, cell with vacuum): from 59 s to 91 s (both of those: 6 k-points, bands at 17 k-points) on 16 vCPUs, summing to 4.0 min.", "r²SCAN+rVV10 single point with band energies, 2 runs (16 atoms, 18 k-points, bands at 1 k-point): 16 s each on 4 vCPUs (Intel Xeon).", "HSE06 single point with band energies (16 atoms, 18 k-points, bands at 4 k-points): 37 s on 32 vCPUs (Intel Xeon).", "HSE06 single point, 4 runs (32 atoms, cell with vacuum): from 77 s (4 k-points) to 2.2 min (9 k-points) on 16 vCPUs, summing to 6.4 min.", "Together these used 17 vCPU-hours and 4 s of an H100.", "These runs were for 5 cuts of its faces together."]}}